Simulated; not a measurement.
{"material": "Si₀.₄₃₇₅Ge₀.₅₆₂₅/Ge on Ge(001)", "family": "junctions of silicon, germanium and tin", "design": {"substrate": "Ge", "face": "001", "first": "Si0.4375Ge0.5625", "second": "Ge"}, "junction": "Si₀.₄₃₇₅Ge₀.₅₆₂₅/Ge on Ge(001)", "substrate": "Ge", "face": "001", "method": "VASP. Each layer is strained to the substrate's lattice and relaxed in r²SCAN+rVV10. Its band edges are HSE06's, plus the shift that spin–orbit coupling gives the valence edge in r²SCAN. A superlattice of the two, relaxed in r²SCAN, lines them up. An alloy's conduction edge is the centre of its lowest unfolded valley. Its valence edge comes from the centre of its cell's three top levels, split again by the standard three-band formula, with its parents' calculated splitting under this strain and the cell's own strength of spin–orbit coupling.", "check_against_measurements": {"summary": "Against 19 measured junctions on (001), the barrier for holes missed by 0.10 eV on average, which passed narrowly. Most were measured by only one laboratory each, 17 have pure silicon as one side, and only three differ in tin, by up to 10%. The four barriers for electrons all join silicon to alloys with at most 35% germanium, so those in germanium-rich or tin alloys are unchecked, as are junctions of germanium with its tin alloys, the (110) face and the gaps.", "properties": {"barrier for holes": {"bar": "met", "least_change_taken_as_resolved": "0.2 eV"}, "barrier for electrons": {"bar": "missed, with only four measured junctions against the six needed, though those were 0.05 eV off on average", "least_change_taken_as_resolved": "0.2 eV"}}}, "limits": "The atoms are at rest and the interfaces abrupt. Each layer is taken as coherent and uniform, whether or not it could be grown so. This method's gaps are mostly too small, by up to about 0.3 eV in cubic III–V compounds, 0.5 in cubic II–VI ones and 0.9 in ZnO, so it can close a narrow gap that is really open. Against the centre of the top levels in cells of 256 atoms, in r²SCAN without spin–orbit coupling, an alloy's valence edge was mostly within 0.04 eV, but up to 0.12 too low in alloys of very unlike anions, whose highest, partly localised level lay up to 0.18 above it. The small cell also mixes the valleys, so the conduction edge can lie 0.3 eV above the cell's lowest level, and is then uncertain by about 0.1.", "definition": "A barrier is the step in energy that a carrier meets in passing from the first layer into the second, as the mean of the superlattice's two interfaces. For electrons it is the second layer's conduction edge less the first's, and for holes the first layer's valence edge less the second's.", "barriers_eV": {"HSE06": {"electrons": 0.274, "holes": -0.186}, "HSE06 with spin–orbit coupling": {"electrons": 0.274, "holes": -0.258}}, "alignment_as_calculated": "of type II, with electrons in the first layer and holes in the second, whose edges lie 0.44 eV apart", "first_layer": {"material": "Si0.4375Ge0.5625", "cell": "one special quasirandom structure of 32 atoms", "unstrained_a_by_Vegards_law_A": 5.555, "mean_strain_in_plane_percent": 1.71, "strain_along_growth_axis_percent": -1.52, "mean_tensile_stress_in_plane_GPa": 2.9, "mean_bond_lengths_A": {"Ge–Ge": 2.457, "Si–Ge": 2.416, "Si–Si": 2.376}, "band_gap_eV": {"HSE06": 0.724, "HSE06 with spin–orbit coupling": 0.699}, "HSE06_valleys_above_conduction_edge_eV": {"Δ": [0.32, 0.32, 0.0], "X": [0.43, 0.44, 0.15], "L": [0.41, 0.43, 0.43, 0.4], "Γ": [1.2]}, "splitting_of_top_two_valence_bands_from_its_parents_under_this_strain_eV": 0.185, "small_cells_own_highest_level_above_the_valence_edge_eV": -0.004, "structure_before_relaxing": {"cell_A": [[7.99, 0.0, 0.0], [0.0, 7.99, 0.0], [0.0, 0.0, 10.934]], "symbols": ["Si", "Ge", "Ge", "Si", "Si", "Si", "Ge", "Si", "Ge", "Ge", "Si", "Si", "Ge", "Ge", "Si", "Ge", "Ge", "Si", "Ge", "Si", "Ge", "Si", "Ge", "Ge", "Ge", "Ge", "Si", "Ge", "Ge", "Si", "Si", "Ge"], "positions_A": [[0.0, 0.0, 0.683], [1.998, 0.0, 2.05], [1.998, 1.998, 3.417], [0.0, 1.998, 4.784], [0.0, 0.0, 6.151], [1.998, 0.0, 7.517], [1.998, 1.998, 8.884], [0.0, 1.998, 10.251], [0.0, 3.995, 0.683], [1.998, 3.995, 2.05], [1.998, 5.993, 3.417], [0.0, 5.993, 4.784], [0.0, 3.995, 6.151], [1.998, 3.995, 7.517], [1.998, 5.993, 8.884], [0.0, 5.993, 10.251], [3.995, 0.0, 0.683], [5.993, 0.0, 2.05], [5.993, 1.998, 3.417], [3.995, 1.998, 4.784], [3.995, 0.0, 6.151], [5.993, 0.0, 7.517], [5.993, 1.998, 8.884], [3.995, 1.998, 10.251], [3.995, 3.995, 0.683], [5.993, 3.995, 2.05], [5.993, 5.993, 3.417], [3.995, 5.993, 4.784], [3.995, 3.995, 6.151], [5.993, 3.995, 7.517], [5.993, 5.993, 8.884], [3.995, 5.993, 10.251]]}, "structure_after_relaxing": {"cell_A": [[7.99, 0.0, 0.0], [0.0, 7.99, 0.0], [0.0, 0.0, 10.941]], "symbols": ["Si", "Ge", "Ge", "Si", "Si", "Si", "Ge", "Si", "Ge", "Ge", "Si", "Si", "Ge", "Ge", "Si", "Ge", "Ge", "Si", "Ge", "Si", "Ge", "Si", "Ge", "Ge", "Ge", "Ge", "Si", "Ge", "Ge", "Si", "Si", "Ge"], "positions_A": [[-0.03, 0.013, 0.684], [1.964, -0.023, 2.058], [1.991, 1.989, 3.477], [-0.008, 1.966, 4.831], [-0.001, -0.014, 6.154], [1.965, -0.022, 7.505], [1.959, 1.958, 8.893], [-0.009, 1.964, 10.279], [-0.0, 3.979, 0.656], [1.984, 4.018, 2.086], [1.961, 6.002, 3.445], [-0.006, 6.027, 4.776], [-0.031, 4.01, 6.126], [1.984, 4.017, 7.532], [1.988, 6.03, 8.861], [-0.009, 6.027, 10.222], [4.026, -0.017, 0.711], [6.027, -0.022, 2.057], [6.001, 1.959, 3.448], [4.003, 1.985, 4.806], [3.995, 0.015, 6.182], [6.025, -0.023, 7.503], [6.032, 1.989, 8.862], [4.004, 1.985, 10.254], [3.995, 4.013, 0.684], [6.006, 4.019, 2.084], [6.031, 6.03, 3.418], [4.003, 6.006, 4.749], [4.025, 3.98, 6.154], [6.006, 4.017, 7.529], [6.002, 6.0, 8.833], [4.002, 6.007, 10.192]]}}, "second_layer": {"material": "Ge", "cell": "four atoms", "unstrained_a_by_Vegards_law_A": 5.65, "mean_strain_in_plane_percent": 0.0, "strain_along_growth_axis_percent": 0.0, "mean_tensile_stress_in_plane_GPa": -0.0, "mean_bond_lengths_A": {"Ge–Ge": 2.447}, "band_gap_eV": {"HSE06": 0.812, "HSE06 with spin–orbit coupling": 0.716}, "HSE06_valleys_above_conduction_edge_eV": {"L": [-0.0, -0.0, 0.0, 0.0], "Γ": [0.09], "Δ": [0.24, 0.24, 0.24], "X": [0.44, 0.44, 0.44]}, "r2SCAN_splitting_of_top_two_valence_bands_eV": 0.0, "structure_before_relaxing": {"cell_A": [[3.995, 0.0, 0.0], [0.0, 3.995, 0.0], [0.0, 0.0, 5.65]], "symbols": ["Ge", "Ge", "Ge", "Ge"], "positions_A": [[0.0, 0.0, 0.706], [1.998, 0.0, 2.119], [1.998, 1.998, 3.531], [0.0, 1.998, 4.944]]}, "structure_after_relaxing": {"cell_A": [[3.995, 0.0, 0.0], [0.0, 3.995, 0.0], [0.0, 0.0, 5.65]], "symbols": ["Ge", "Ge", "Ge", "Ge"], "positions_A": [[0.0, 0.0, 0.706], [1.998, 0.0, 2.119], [1.998, 1.998, 3.531], [0.0, 1.998, 4.944]]}}, "superlattice_before_relaxing": {"cell_A": [[7.99, 0.0, 0.0], [0.0, 7.99, 0.0], [0.0, 0.0, 33.361]], "symbols": ["Si", "Ge", "Ge", "Si", "Si", "Si", "Ge", "Si", "Ge", "Ge", "Si", "Si", "Ge", "Ge", "Si", "Ge", "Ge", "Si", "Ge", "Si", "Ge", "Si", "Ge", "Ge", "Ge", "Ge", "Si", "Ge", "Ge", "Si", "Si", "Ge", "Si", "Ge", "Ge", "Si", "Ge", "Ge", "Si", "Si", "Ge", "Si", "Ge", "Si", "Ge", "Ge", "Si", "Ge", "Ge", "Ge", "Ge", "Ge", "Ge", "Ge", "Ge", "Ge", "Ge", "Ge", "Ge", "Ge", "Ge", "Ge", "Ge", "Ge", "Ge", "Ge", "Ge", "Ge", "Ge", "Ge", "Ge", "Ge", "Ge", "Ge", "Ge", "Ge", "Ge", "Ge", "Ge", "Ge", "Ge", "Ge", "Ge", "Ge", "Ge", "Ge", "Ge", "Ge", "Ge", "Ge", "Ge", "Ge", "Ge", "Ge", "Ge", "Ge"], "positions_A": [[7.961, 0.013, 0.684], [1.964, 7.967, 2.058], [1.991, 1.989, 3.477], [7.983, 1.966, 4.831], [7.989, 7.977, 6.154], [1.965, 7.968, 7.505], [1.959, 1.958, 8.893], [7.981, 1.964, 10.279], [7.99, 3.979, 0.656], [1.984, 4.018, 2.086], [1.961, 6.002, 3.445], [7.984, 6.027, 4.776], [7.959, 4.01, 6.126], [1.984, 4.017, 7.532], [1.988, 6.03, 8.861], [7.982, 6.027, 10.222], [4.026, 7.973, 0.711], [6.027, 7.968, 2.057], [6.001, 1.959, 3.448], [4.003, 1.985, 4.806], [3.995, 0.015, 6.182], [6.025, 7.967, 7.503], [6.032, 1.989, 8.862], [4.004, 1.985, 10.254], [3.995, 4.013, 0.684], [6.006, 4.019, 2.084], [6.031, 6.03, 3.418], [4.003, 6.006, 4.749], [4.025, 3.98, 6.154], [6.006, 4.017, 7.529], [6.002, 6.0, 8.833], [4.002, 6.007, 10.192], [7.961, 0.013, 11.625], [1.964, 7.967, 12.998], [1.991, 1.989, 14.418], [7.983, 1.966, 15.772], [7.99, 3.979, 11.597], [1.984, 4.018, 13.026], [1.961, 6.002, 14.385], [7.984, 6.027, 15.717], [4.026, 7.973, 11.652], [6.027, 7.968, 12.998], [6.001, 1.959, 14.389], [4.003, 1.985, 15.747], [3.995, 4.013, 11.624], [6.006, 4.019, 13.025], [6.031, 6.03, 14.359], [4.003, 6.006, 15.69], [7.99, 7.99, 17.117], [1.998, 7.99, 18.53], [1.998, 1.998, 19.942], [7.99, 1.998, 21.355], [7.99, 7.99, 22.767], [1.998, 7.99, 24.18], [1.998, 1.998, 25.592], [7.99, 1.998, 27.005], [7.99, 7.99, 28.417], [1.998, 7.99, 29.83], [1.998, 1.998, 31.242], [7.99, 1.998, 32.655], [7.99, 3.995, 17.117], [1.998, 3.995, 18.53], [1.998, 5.993, 19.942], [7.99, 5.993, 21.355], [7.99, 3.995, 22.767], [1.998, 3.995, 24.18], [1.998, 5.993, 25.592], [7.99, 5.993, 27.005], [7.99, 3.995, 28.417], [1.998, 3.995, 29.83], [1.998, 5.993, 31.242], [7.99, 5.993, 32.655], [3.995, 7.99, 17.117], [5.993, 7.99, 18.53], [5.993, 1.998, 19.942], [3.995, 1.998, 21.355], [3.995, 7.99, 22.767], [5.993, 7.99, 24.18], [5.993, 1.998, 25.592], [3.995, 1.998, 27.005], [3.995, 7.99, 28.417], [5.993, 7.99, 29.83], [5.993, 1.998, 31.242], [3.995, 1.998, 32.655], [3.995, 3.995, 17.117], [5.993, 3.995, 18.53], [5.993, 5.993, 19.942], [3.995, 5.993, 21.355], [3.995, 3.995, 22.767], [5.993, 3.995, 24.18], [5.993, 5.993, 25.592], [3.995, 5.993, 27.005], [3.995, 3.995, 28.417], [5.993, 3.995, 29.83], [5.993, 5.993, 31.242], [3.995, 5.993, 32.655]]}, "superlattice_after_relaxing": {"cell_A": [[7.99, 0.0, 0.0], [0.0, 7.99, 0.0], [0.0, 0.0, 33.361]], "symbols": ["Si", "Ge", "Ge", "Si", "Si", "Si", "Ge", "Si", "Ge", "Ge", "Si", "Si", "Ge", "Ge", "Si", "Ge", "Ge", "Si", "Ge", "Si", "Ge", "Si", "Ge", "Ge", "Ge", "Ge", "Si", "Ge", "Ge", "Si", "Si", "Ge", "Si", "Ge", "Ge", "Si", "Ge", "Ge", "Si", "Si", "Ge", "Si", "Ge", "Si", "Ge", "Ge", "Si", "Ge", "Ge", "Ge", "Ge", "Ge", "Ge", "Ge", "Ge", "Ge", "Ge", "Ge", "Ge", "Ge", "Ge", "Ge", "Ge", "Ge", "Ge", "Ge", "Ge", "Ge", "Ge", "Ge", "Ge", "Ge", "Ge", "Ge", "Ge", "Ge", "Ge", "Ge", "Ge", "Ge", "Ge", "Ge", "Ge", "Ge", "Ge", "Ge", "Ge", "Ge", "Ge", "Ge", "Ge", "Ge", "Ge", "Ge", "Ge", "Ge"], "positions_A": [[7.966, -0.003, 0.699], [1.966, 7.967, 2.069], [1.99, 1.986, 3.491], [7.983, 1.963, 4.843], [7.99, 7.975, 6.161], [1.963, 7.967, 7.511], [1.958, 1.956, 8.899], [7.981, 1.962, 10.284], [7.989, 3.995, 0.679], [1.985, 4.016, 2.103], [1.965, 6.002, 3.456], [7.983, 6.029, 4.78], [7.958, 4.011, 6.131], [1.984, 4.017, 7.538], [1.988, 6.032, 8.865], [7.981, 6.028, 10.224], [4.021, 7.98, 0.708], [6.024, 7.968, 2.059], [6.003, 1.954, 3.459], [4.005, 1.982, 4.816], [3.996, 0.015, 6.192], [6.026, 7.967, 7.509], [6.034, 1.988, 8.867], [4.005, 1.982, 10.257], [3.995, 4.003, 0.701], [6.005, 4.016, 2.101], [6.028, 6.033, 3.425], [4.004, 6.007, 4.76], [4.027, 3.978, 6.162], [6.007, 4.017, 7.535], [6.002, 6.001, 8.835], [4.004, 6.01, 10.192], [7.958, 0.013, 11.63], [1.961, 7.966, 13.001], [1.994, 1.993, 14.411], [7.987, 1.996, 15.757], [7.99, 3.98, 11.598], [1.989, 4.022, 13.021], [1.962, 5.999, 14.386], [7.988, 5.998, 15.717], [4.029, 7.971, 11.661], [6.03, 7.967, 13.011], [5.999, 1.969, 14.389], [4.001, 1.989, 15.748], [3.996, 4.015, 11.618], [6.002, 4.022, 13.02], [6.032, 6.022, 14.367], [4.0, 6.006, 15.695], [7.991, 7.985, 17.098], [1.994, 7.99, 18.524], [1.993, 2.002, 19.928], [7.991, 2.0, 21.349], [7.991, 7.99, 22.76], [1.998, 7.99, 24.174], [1.998, 1.999, 25.586], [7.991, 1.998, 26.999], [7.99, 7.992, 28.412], [1.998, 7.992, 29.823], [1.995, 1.986, 31.253], [7.985, 1.963, 32.668], [7.985, 4.004, 17.088], [1.996, 3.998, 18.507], [1.999, 5.99, 19.93], [7.991, 5.992, 21.345], [7.99, 3.997, 22.762], [1.998, 3.996, 24.173], [1.998, 5.992, 25.588], [7.991, 5.992, 27.002], [7.992, 3.993, 28.416], [1.991, 3.992, 29.844], [1.992, 6.003, 31.244], [7.985, 6.024, 32.663], [3.996, 8.01, 17.119], [5.998, 7.99, 18.524], [5.998, 2.0, 19.932], [3.995, 1.999, 21.34], [3.994, 7.992, 22.757], [5.991, 7.99, 24.174], [5.991, 1.999, 25.587], [3.994, 2.001, 27.002], [3.994, 7.991, 28.41], [5.99, 7.992, 29.822], [5.993, 1.993, 31.244], [3.998, 1.994, 32.662], [4.002, 3.979, 17.097], [5.995, 3.998, 18.518], [5.992, 5.993, 19.934], [3.994, 5.992, 21.346], [3.995, 3.995, 22.758], [5.992, 3.996, 24.173], [5.991, 5.991, 25.589], [3.994, 5.989, 27.004], [3.992, 3.994, 28.426], [5.998, 3.992, 29.831], [5.996, 5.996, 31.234], [3.998, 5.994, 32.642]]}, "run_times": ["r²SCAN+rVV10 relaxation of a strained layer in VASP, 2 runs (4 to 32 atoms): 76 to 1,767 s each on 16 vCPUs (AMD EPYC, Intel Xeon).", "r²SCAN and HSE06 levels of a strained layer in VASP, 2 runs (4 to 32 atoms): 237 to 1,515 s each on 16 vCPUs (Intel Xeon).", "r²SCAN levels of a strained layer, without and with spin–orbit coupling, in VASP, 2 runs (4 to 32 atoms): 44 to 727 s each on 16 vCPUs (AMD EPYC).", "r²SCAN relaxation of the superlattice in VASP (96 atoms): 852 s on 60 vCPUs (Intel Xeon)."]}